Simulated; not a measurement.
{"formula": "Ca3Ga2P4", "space_group": "C2/c", "property": "elastic stiffness", "method": {"name": "r²SCAN, from the stresses under strains of about 1% with the atoms relaxed, at 0 K", "program": "dft", "known_error": "In our tests of r²SCAN on semiconductors and insulators without moments, the bulk modulus was typically 6% from the measured one (167 crystals), and the shear modulus 4%, mostly too high (57)."}, "notes": ["The constants are the independent ones, in Voigt's notation, with x along a and y in the plane of a and b.", "The first three moduli are a polycrystal's, as Hill's means of Reuss's and Voigt's bounds, and they give the sound speeds and the Debye temperature. The hydrostatic bulk modulus is a single crystal's, in the limit of zero pressure. The minimum conductivity is Cahill's estimate of what vibrations alone would carry in the same solid fully disordered, at high temperature, and isn't the crystal's.", "An elastically stable crystal can still have unstable vibrations.", "The remaining notes are on the crystal's structure and ground state.", "The gap in r²SCAN is typically 20 to 30% too narrow, by our tests."], "values": {"bulk_modulus_GPa": 60.5, "shear_modulus_GPa": 37.0, "young_modulus_GPa": 92.2, "poisson_ratio": 0.25, "elastically_stable": true, "elastic_constants_GPa": {"C11": 114, "C12": 30.9, "C13": 39.0, "C22": 140, "C23": 34.0, "C33": 92.2, "C44": 30.9, "C55": 38.1, "C66": 41.1, "C15": -1.5, "C25": -1.6, "C35": -10.7, "C46": -5.8}, "density_g_per_cm3": 3.18, "hydrostatic_bulk_modulus_GPa": 59.6, "bulk_modulus_bounds_GPa": [59.6, 61.5], "shear_modulus_bounds_GPa": [35.9, 38.1], "universal_anisotropy_index": 0.34, "bulk_over_shear_modulus": 1.64, "young_moduli_along_x_y_z_GPa": [94.8, 124, 72.0], "linear_compressibilities_along_x_y_z_per_TPa": [5.14, 4.25, 7.39], "longitudinal_sound_speed_km_per_s": 5.88, "transverse_sound_speed_km_per_s": 3.41, "mean_sound_speed_km_per_s": 3.79, "debye_temperature_K": 401, "minimum_lattice_thermal_conductivity_W_per_m_K": 0.89}, "measured": ["Measured: density 3.174 g/cm³ (monoclinic, single crystal, 200 K, X-ray density)."], "structure": {"cell": {"a": 12.619, "b": 9.851, "c": 6.454, "beta": 91.02}, "sites": [["Ca", "4e", 0, 0.1004, 0.25], ["Ca", "8f", 0.1215, 0.3728, 0.9759], ["Ga", "8f", 0.2026, 0.1213, 0.5918], ["P", "8f", 0.1141, 0.3279, 0.4785], ["P", "8f", 0.1539, 0.088, 0.9382]], "relaxed_in": "r²SCAN", "starting_structure": "a calculated one from the Materials Project"}, "ground_state": {"method": "r²SCAN", "program": "dft", "energy_above_hull_meV_per_atom": 0, "magnetic_order": "none"}, "run_times": {"this_property": ["r²SCAN relaxation in a fixed cell for the elastic constants, 9 runs (18 atoms, 50 k-points): from 13 s to 18 s (both of those: 4 steps) on 16 vCPUs (AMD EPYC), summing to 2.3 min."]}}